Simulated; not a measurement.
{"formula": "Ba3(PO4)2", "space_group": "R-3m", "property": "quasiparticle band gap", "method": {"name": "G₀W₀ from r²SCAN, without phonons or spin–orbit coupling, but for the values that name the coupling", "program": "dft", "known_error": "In our tests on 11 crystals to which it gave over 7 eV, G₀W₀ from r²SCAN missed the measured band gap by 0.45 eV on average and by up to 0.9, and was too wide in all five oxides and too narrow in three of four fluorides."}, "notes": ["For the gap with spin–orbit coupling, each band edge is moved as the coupling moves it in r²SCAN.", "Excitons absorb light below this gap: by some tens of meV in a covalent semiconductor, by up to several tenths of an eV in an oxide, and by 1 to 4 eV where molecular ions or separate groups, such as NO₂⁻ or VO₄³⁻, hold them.", "The DFT code gives the quasiparticle levels, and our own scripts extrapolate them in plane waves and k-points and interpolate them onto a denser mesh of k-points.", "Coordinates of k are in the reciprocal axes of the conventional cell."], "structure": {"cell": {"a": 5.613, "c": 21.063}, "sites": [["Ba", "3a", 0, 0, 0], ["Ba", "6c", 0, 0, 0.2088], ["P", "6c", 0, 0, 0.4075], ["O", "6c", 0, 0, 0.3345], ["O", "18h", 0.1501, 0.8499, 0.5674]], "relaxed_in": "r²SCAN", "starting_structure": "a measured one from the Crystallography Open Database"}, "values": {"band_gap_eV": 8.28, "gap_type": "indirect, but nearly direct", "valence_top_at": "zone-boundary point k = (0, 0, 1.5)", "conduction_bottom_at": "near k = (0.17, 0, 1.47)", "least_direct_gap_eV": 8.32, "least_direct_gap_at": "near k = (0.17, 0, 1.47)", "numerical_error_eV": 0.11, "quasiparticle_weight_at_valence_top": 0.8, "quasiparticle_weight_at_conduction_bottom": 0.86, "gap_between_the_same_states_in_r²SCAN_eV": 5.94, "gap_between_the_same_states_with_bare_exchange_eV": 15.9, "band_gap_with_spin_orbit_eV": 8.27, "conduction_bottom_with_spin_orbit_at": "near k = (0, 0.16, 1.47)", "least_direct_gap_with_spin_orbit_eV": 8.31}, "ground_state": {"method": "r²SCAN", "program": "dft", "energy_above_hull_meV_per_atom": 0, "band_gap_eV": 5.94, "magnetic_order": "none"}, "notes_on_the_results": {"notes": ["At their nearest, the two edges' k-points lie 0.22 Å⁻¹ apart.", "On 32 k-points, with the screening and the empty bands cut off at 100 eV, G₀W₀'s gap is an unconverged 7.71 eV. Extrapolating the mesh, from 16 and 32 points, changes that by 0.00 eV. Extrapolating the basis, by runs with harder PAW files and cutoffs of up to 260 eV on a coarser mesh, and by a remainder that is fitted to higher cutoffs in small cells, changes it by +0.58 eV. An edge lies between the mesh's points, where the correction is interpolated. The numerical error is about ±0.11 eV, mostly from the basis.", "Leaving out phonons usually makes so wide a gap wider than the real one, but G₀W₀ itself can fall short here, and the two errors then partly cancel: against measured gaps with the phonons' narrowing removed, G₀W₀ from r²SCAN was 0.3 eV too narrow in MgO and 0.9 in LiF.", "Spin–orbit coupling changes r²SCAN's gap by under 0.02 eV."]}, "run_times": {"this_property": ["G₀W₀@r²SCAN quasiparticle energies with their ground state, 5 runs (13 atoms): from 7 s (4 k-points, 479 bands, 100 eV screening cutoff) to 27 s (4 k-points, 966 bands, 165 eV screening cutoff) on 4 vCPUs (AMD EPYC), summing to 80 s.", "G₀W₀@r²SCAN quasiparticle energies with their ground state (13 atoms, 4 k-points, 1,868 bands, 260 eV screening cutoff): 19 s on 16 vCPUs (AMD EPYC).", "r²SCAN single point with band energies, 2 runs (13 atoms, 4×4×4 k-mesh, bands at 2 k-points): 5 to 6 s each on 4 vCPUs (AMD EPYC).", "r²SCAN+SOC single point with band energies (13 atoms, 4×4×4 k-mesh, with a search for the band edges over many further k-points): 13 s on 16 vCPUs (AMD EPYC).", "Together these used 15 vCPU-minutes."]}}